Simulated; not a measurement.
{"material": "HfSSe on ZrS₂", "family": "stacked monolayers of transition-metal dichalcogenides", "design": {"first": "ZrS2", "second": "HfSSe"}, "what": "The band offsets of one monolayer on another. The barrier for an electron is the second sheet's conduction edge less the first's, and for a hole the first's valence edge less the second's. Where a sheet's two faces are of different elements, the one named last faces the other sheet. A polar sheet's free structure may be given either way up. No sheet's stability was tested. Structures are Cartesian, in Å.", "method": "Each free sheet is relaxed in r²SCAN+rVV10 within its structure type, after a rough relaxation in PBEsol. Its band edges against the vacuum are HSE06's, with r²SCAN's shift by spin–orbit coupling. A slightly strained common cell, relaxed in r²SCAN+rVV10, adds the dipole that joining makes. It stands for a twisted or incommensurate stack, on which the spacing and binding depend. The sheets' mixing of states and screening of each other are left out, as are excitons, and an alloy is one ordered cell. All is in VASP, without spin polarisation.", "check_against_measurements": {"summary": "Five measured barriers for electrons, all between dichalcogenides of Mo, W or Pt, were missed by 0.07 eV on average, and the difference between two that share a sheet by 0.13 eV, against 0.29 for predicting no change. Three are differences of excitons' energies that neglect their binding, so are probably too small (Baranowski 2017, Catanzaro 2023, Zhao 2024), one is converted from a valence offset (Li 2021, with Goryca 2019's gaps), and the only one from tunnelling spectra was missed by 0.26 eV (Zhang 2025). No polar sheet, no sheet of Zr, Hf or Pd, and no gap or binding energy was checked.", "properties": {"barrier for electrons": {"bar": "missed, with only five measured junctions and four independent changes, where it asks for six of each (their error in a change was 0.13 eV, against 0.29 for predicting none)", "least_change_taken_as_resolved": "0.3 eV"}}, "failed": {"barrier for holes": "an error in a change of 1.12 eV, against a bar of 0.35 and 1.07 for predicting no change, mostly through three doubtful measurements among nine"}}, "caution": "Some of these results are doubtful; see the notes after them.", "first": {"name": "ZrS2", "formula": "ZrS2", "structure_type": "octahedra, like CdI₂", "edges_against_the_facing_vacuum_eV": {"r2SCAN": {"valence": -6.782, "conduction": -5.244}, "HSE06": {"valence": -7.099, "conduction": -5.074}, "HSE06_with_spin_orbit_shift": {"valence": -7.056, "conduction": -5.076}}, "edges_in_this_cell's_zone": ["Γ", "M"], "gap_eV": 1.981, "least_direct_gap_eV": 2.562, "vacuum_rise_from_far_to_facing_side_eV": -0.0, "before_relaxing": {"symbols": ["S", "Zr", "S"], "cell": [[3.6751, 0.0, 0.0], [-1.83755, 3.18273, 0.0], [0.0, 0.0, 16.900193]], "positions": [[-0.0, 2.12182, 7.0], [0.0, 0.0, 8.450097], [1.83755, 1.06091, 9.900193]]}, "relaxed": {"symbols": ["S", "Zr", "S"], "cell": [[3.678316, 0.0, 0.0], [-1.839158, 3.185515, 0.0], [0.0, 0.0, 16.88292]], "positions": [[-0.0, 2.123677, 7.0], [-0.0, 0.0, 8.44146], [1.839158, 1.061838, 9.88292]]}}, "second": {"name": "HfSSe", "formula": "HfSeS", "structure_type": "octahedra, like CdI₂", "edges_against_the_facing_vacuum_eV": {"r2SCAN": {"valence": -6.143, "conduction": -4.984}, "HSE06": {"valence": -6.394, "conduction": -4.838}, "HSE06_with_spin_orbit_shift": {"valence": -6.246, "conduction": -4.835}}, "edges_in_this_cell's_zone": ["Γ", "M"], "gap_eV": 1.411, "least_direct_gap_eV": 2.289, "vacuum_rise_from_far_to_facing_side_eV": 0.069, "before_relaxing": {"symbols": ["S", "Hf", "Se"], "cell": [[3.6465, 0.0, 0.0], [-1.82325, 3.157962, 0.0], [0.0, 0.0, 17.129279]], "positions": [[-0.0, 2.105308, 7.0], [0.0, 0.0, 8.438812], [1.82325, 1.052654, 10.129279]]}, "relaxed": {"symbols": ["S", "Hf", "Se"], "cell": [[3.689182, 0.0, 0.0], [-1.844591, 3.194925, 0.0], [0.0, 0.0, 16.992775]], "positions": [[-0.0, 2.12995, 7.0], [-0.0, 0.0, 8.385896], [1.844591, 1.064975, 9.992775]]}}, "alignment": "type II, with electrons in ZrS₂ and holes in HfSSe, 1.21 eV apart", "barriers_from_first_into_second_eV": {"electron": 0.203, "hole": -0.773}, "stack": {"principal_strains": [[0.0015, 0.0015], [-0.0015, -0.0015]], "spacing_A": 3.335, "rigid_binding_meV_per_A2": 13.79, "rise_of_second_sheet_by_the_dipole_eV": -0.037, "before_relaxing": {"symbols": ["S", "Zr", "S", "S", "Zr", "S", "S", "Zr", "S", "S", "Zr", "S", "S", "Zr", "S", "S", "Zr", "S", "S", "Zr", "S", "S", "Hf", "Se", "S", "Hf", "Se", "S", "Hf", "Se", "S", "Hf", "Se", "S", "Hf", "Se", "S", "Hf", "Se", "S", "Hf", "Se"], "cell": [[9.746294, 0.0, 0.0], [-4.873147, 8.440538, 0.0], [0.0, 0.0, 23.214695]], "positions": [[4.176983, 0.803861, 7.0], [6.265475, 1.205791, 8.44146], [4.873147, 2.813513, 9.88292], [3.480819, 4.421234, 7.0], [5.569311, 4.823165, 8.44146], [4.176984, 6.430886, 9.88292], [0.696164, 2.009652, 7.0], [2.784656, 2.411582, 8.44146], [1.392328, 4.019304, 9.88292], [2.784655, 8.038608, 7.0], [0.0, 0.0, 8.44146], [8.353967, 1.607722, 9.88292], [-0.0, 5.627025, 7.0], [2.088492, 6.028956, 8.44146], [0.696164, 7.636677, 9.88292], [6.961638, 3.215443, 7.0], [-0.696164, 3.617373, 8.44146], [-2.088491, 5.225095, 9.88292], [-3.480819, 6.832816, 7.0], [-1.392328, 7.234747, 8.44146], [2.088492, 0.40193, 9.88292], [2.398492, 5.395095, 16.214695], [1.702328, 7.404747, 14.828799], [0.31, 5.797025, 13.22192], [5.183147, 2.983513, 16.214695], [4.486983, 4.993165, 14.828799], [3.094656, 3.385443, 13.22192], [7.967803, 0.57193, 16.214695], [7.271639, 2.581582, 14.828799], [5.879311, 0.973861, 13.22192], [-1.082328, 4.189304, 16.214695], [-1.778491, 6.198956, 14.828799], [6.575475, 4.591234, 13.22192], [1.702328, 1.777722, 16.214695], [1.006164, 3.787373, 14.828799], [-0.386164, 2.179652, 13.22192], [-0.386164, 7.806677, 16.214695], [3.790819, 1.375791, 14.828799], [-2.474655, 8.208608, 13.22192], [5.879311, 6.600886, 16.214695], [0.31, 0.17, 14.828799], [3.79082, 7.002817, 13.22192]]}, "relaxed": {"symbols": ["S", "Zr", "S", "S", "Zr", "S", "S", "Zr", "S", "S", "Zr", "S", "S", "Zr", "S", "S", "Zr", "S", "S", "Zr", "S", "S", "Hf", "Se", "S", "Hf", "Se", "S", "Hf", "Se", "S", "Hf", "Se", "S", "Hf", "Se", "S", "Hf", "Se", "S", "Hf", "Se"], "cell": [[9.746294, 0.0, 0.0], [-4.873147, 8.440538, 0.0], [0.0, 0.0, 23.209483]], "positions": [[4.178653, 0.804408, 7.000274], [6.264752, 1.20516, 8.438717], [4.874032, 2.814013, 9.88279], [3.48013, 4.419081, 7.0], [5.569865, 4.822644, 8.439064], [4.180559, 6.427281, 9.870744], [0.694345, 2.010288, 7.0001], [2.784248, 2.412768, 8.439167], [1.391493, 4.020671, 9.883569], [2.784743, 8.037593, 7.000277], [-0.000101, 0.00026, 8.439584], [8.350149, 1.604372, 9.877768], [0.000449, 5.627072, 7.000862], [2.087805, 6.027943, 8.439528], [0.694368, 7.63563, 9.882739], [6.960488, 3.216342, 7.000219], [-0.696406, 3.618149, 8.439436], [-2.084081, 5.225965, 9.878855], [-3.479954, 6.833604, 7.00033], [-1.39132, 7.234425, 8.439193], [2.085675, 0.407242, 9.870851], [2.398508, 5.395633, 16.207693], [1.701199, 7.405295, 14.820992], [0.309861, 5.796425, 13.207166], [5.182199, 2.98294, 16.209441], [4.486982, 4.992655, 14.820652], [3.09521, 3.385085, 13.209036], [7.967719, 0.573808, 16.209483], [7.271225, 2.580986, 14.820183], [5.87952, 0.974874, 13.208285], [-1.082347, 4.189719, 16.208445], [-1.778172, 6.198173, 14.821402], [6.572026, 4.58948, 13.212962], [1.703391, 1.777374, 16.209386], [1.006388, 3.787639, 14.821908], [-0.383158, 2.181221, 13.21332], [-0.384377, 7.806423, 16.209278], [3.791229, 1.376263, 14.820101], [-2.473068, 8.204587, 13.220106], [5.880342, 6.599992, 16.2091], [0.310051, 0.17034, 14.820984], [3.788326, 7.006938, 13.220153]]}}, "notes_on_the_results": {"warnings": ["One barrier is too near zero for this method to settle the type of alignment."]}, "run_times": ["r²SCAN+rVV10 relaxation of a free sheet in VASP, on 9×9 k-points, 2 runs (3 atoms): 298 to 1,118 s each on 16 vCPUs (AMD EPYC, Intel Xeon).", "r²SCAN and HSE06 bands of a free sheet in VASP, on 12×12 k-points, 2 runs (3 atoms): 104 to 145 s each on 16 vCPUs (Intel Xeon).", "r²SCAN bands of a free sheet with spin–orbit coupling in VASP, on 24×24 k-points, 2 runs (3 atoms): 201 to 318 s each on 16 vCPUs (AMD EPYC, Intel Xeon).", "r²SCAN+rVV10 search for the stack's spacing in VASP, on 3×3 k-points (42 atoms): 646 s on 16 vCPUs (AMD EPYC).", "r²SCAN+rVV10 relaxation of the stack in VASP, on 3×3 k-points (42 atoms): 960 s on 16 vCPUs (AMD EPYC).", "r²SCAN+rVV10 energy and dipole of the stack in VASP, on 3×3 k-points (42 atoms): 1,127 s on 16 vCPUs (Intel Xeon).", "r²SCAN+rVV10 energy and dipole of the stack's lower sheet in VASP, on 3×3 k-points (21 atoms): 670 s on 16 vCPUs (AMD EPYC).", "r²SCAN+rVV10 energy and dipole of the stack's upper sheet in VASP, on 3×3 k-points (21 atoms): 632 s on 16 vCPUs (AMD EPYC)."]}